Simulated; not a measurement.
{"formula": "Ba2Pt4AuGa3", "space_group": "P-4m2", "property": "relaxed structure and formation energy", "method": {"name": "r²SCAN", "program": "our DFT code", "known_error": "On alloys and other crystals with few anions or none in our tests, it missed measured formation enthalpies by 0.05 eV per atom and volumes by 1.5% on average. Its competing phases and elements may have used any of our builds. Put on one zero, their energies agreed within 0.13 meV per atom in nine of ten, but about one magnetic run in fifty ended in another state."}, "notes": ["A learned potential took the relaxation's first steps, and DFT finished it. No distortion of lower symmetry was looked for, except any that an order of spins or orbitals brings, so the crystal may be unstable against one.", "The values with spin–orbit coupling rest on a further run, with no atom moved. All the others leave it out. In our tests on six compounds, our DFT code and VASP differed by 0.01 eV per atom on average in the coupling's effect on the formation energy.", "The hull is built from a list of measured and predicted phases of these elements, in the same method. Most of those were relaxed by a learned potential and then loosely by DFT, which in a few left the potential's cell as it was.", "In our tests the cohesive energies of 22 transition metals missed by 0.4 eV per atom on average, and a compound carries its elements' errors in proportion.", "The states at the Fermi level are averaged over about 0.1 eV.", "A label such as Pt1 counts that element's sites, in the structure's order.", "The formation energy is relative to bcc Ba, fcc Pt, fcc Au and α-Ga.", "Our list of phases has no other structure of this formula, so none was compared."], "structure": {"cell": {"a": 4.523, "c": 10.431}, "sites": [["Ba", "2g", 0, 0.5, 0.2496], ["Pt", "1a", 0, 0, 0], ["Pt", "1b", 0.5, 0.5, 0], ["Pt", "2g", 0, 0.5, 0.6442], ["Au", "1c", 0.5, 0.5, 0.5], ["Ga", "1d", 0, 0, 0.5], ["Ga", "2g", 0, 0.5, 0.8854]], "relaxed_in": "r²SCAN", "before_relaxation": {"source": "a calculated one from the Alexandria database", "space_group": "P-4m2", "cell": {"a": 4.573, "c": 10.516}, "sites": [["Ba", "2g", 0, 0.5, 0.2493], ["Pt", "1a", 0, 0, 0], ["Pt", "1b", 0.5, 0.5, 0], ["Pt", "2g", 0, 0.5, 0.6447], ["Au", "1c", 0.5, 0.5, 0.5], ["Ga", "1d", 0, 0, 0.5], ["Ga", "2g", 0, 0.5, 0.8857]]}}, "values": {"formation_energy_eV_per_atom": -0.786, "energy_above_hull_meV_per_atom": 103, "cohesive_energy_eV_per_atom": 4.66, "band_gap_eV": 0.0, "states_at_fermi_level_per_eV_per_atom": 0.41, "unenhanced_sommerfeld_coefficient_mJ_per_K2_per_mol_of_atoms": 0.98, "density_g_per_cm3": 11.37, "volume_Å3_per_atom": 21.34, "magnetic_order": "none", "formation_energy_with_spin_orbit_eV_per_atom": -0.753, "band_gap_with_spin_orbit_eV": 0.0, "states_at_fermi_level_with_spin_orbit_per_eV_per_atom": 0.43, "dimensions_of_bonding": 3, "is_polar": false, "nearest_neighbours_Å": {"Pt–Ga": 2.52, "Pt–Au": 2.72, "Ba–Pt": 3.39}, "neighbours": {"Ba": "8 Pt (4 at 3.39 and 4 at 3.45 Å), 2 Au at 3.46 Å and 6 Ga (2 at 3.46 and 4 at 3.49 Å)", "Pt1 and Pt2": "4 Ga at 2.56 Å, 4 Pt at 3.20 Å and 4 Ba at 3.45 Å", "Pt3": "3 Ga (1 at 2.52 and 2 at 2.72 Å), 2 Au at 2.72 Å and 4 Ba at 3.39 Å", "Au": "4 Pt at 2.72 Å, 4 Ga at 3.20 Å and 4 Ba at 3.46 Å [distorted cuboctahedron]", "Ga1": "4 Pt at 2.72 Å, 4 Au at 3.20 Å and 4 Ba at 3.46 Å [distorted cuboctahedron]", "Ga2": "5 Pt (1 at 2.52 and 4 at 2.56 Å) and 4 Ba at 3.49 Å"}, "shortest_distances_of_other_pairs_Å": {"Ga–Ga": 3.99}, "lowest_mixture_of_other_formulas": [{"formula": "BaPt3Ga2", "space_group": "P6/mmm", "share_of_atoms": 0.6, "formation_energy_eV_per_atom": -0.895, "structure_is_from": "OQMD"}, {"formula": "BaPt2Ga2", "space_group": "P2_1/c", "share_of_atoms": 0.25, "formation_energy_eV_per_atom": -0.92, "structure_is_from": "the Materials Project"}, {"formula": "BaAu2", "space_group": "P6/mmm", "share_of_atoms": 0.15, "formation_energy_eV_per_atom": -0.816, "structure_is_from": "the Materials Project"}], "energy_above_that_mixture_meV_per_atom": 103}, "notes_on_the_results": {"notes": ["No lower state came from starting with parallel spins."]}, "run_times": {"relaxation_and_ground_state": ["The learned potential PET-MAD, first guess at the structure, which DFT may not use (10 atoms): 16 s on 4 vCPUs (AMD EPYC).", "Our DFT code, r²SCAN single point, 5 runs (10 atoms): from 16 s (144 k-points, light settings) to 77 s (144 k-points, spin-polarised, light settings) on 4 vCPUs (Intel Xeon), summing to 3.4 min.", "Our DFT code, r²SCAN relaxation (10 atoms, 196 k-points, 5 steps): 19 s on 16 vCPUs (Intel Xeon).", "Our DFT code, r²SCAN single point with band energies (10 atoms, 216 k-points, bands at 121 k-points): 28 s on 16 vCPUs (Intel Xeon).", "Our DFT code, r²SCAN single point with density of states (10 atoms, 147 k-points, 1,176-point k-mesh for the density of states): 35 s on 16 vCPUs (Intel Xeon).", "Our DFT code, r²SCAN+SOC single point with density of states (10 atoms, 147 k-points, 1,176-point k-mesh for the density of states): 62 s on 16 vCPUs (Intel Xeon).", "Together these used 53 vCPU-minutes."]}}